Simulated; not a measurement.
{"material": "amorphous Sr₀.₆Hf₀.₄O₁.₄ on SiGe", "family": "amorphous insulators on silicon, germanium and other cubic channels", "design": {"channel": "SiGe", "host": "Sr", "guest": "Hf", "share": 0.4, "nitrogen": 0}, "what": "one periodic stack of amorphous Sr₀.₆Hf₀.₄O₁.₄ and SiGe(001), with two interfaces", "formula": "Hf20Sr30Ge44O86Si44", "method": "A stack is periodic, with two abrupt interfaces on SiGe(001), and has no native oxide, interlayer, hydrogen or fixed charge. The insulator has just enough extra anions to take the electrons of the faces' cut bonds. The channel is an unstrained, ordered cell of eight atoms, and not a random alloy. The insulator was melted and quenched between the faces by the learned potential PET-MAD, with every mass set to 25 u, under restraints that keep the channel whole, its back bonds free of anions, the anions apart and the film unpolarised. Then r²SCAN relaxed it for up to about eight steps at one k-point, with the channel's inner planes held, and lined up the two sides by the potentials at their atoms. The insulator's edges are medians over 6 cells of the glass alone, which PET-MAD quenched and r²SCAN relaxed. They are from PBE0 with 1/ε∞ of exact exchange, in one snapshot of PET-MAD's zero-point and 300 K vibrations. The channel's edges are HSE06's at r²SCAN's lattice, with the valence edge raised as spin–orbit coupling raises r²SCAN's. The code is our DFT code, but for the channel's lattice and spin–orbit shift and the glass's ε∞, which are VASP's.", "check_against_measurements": {"summary": "This method failed its check, against internal photoemission from one group on 12 channels and photoemission from seven groups on silicon. Between channels, a change in the insulator's conduction edge over the channel's valence edge was 0.68 eV off (root mean square), where 0.5 was allowed and predicting no change gives 0.70. A change of insulator was 0.69 eV off for electrons, against 0.64, and 0.87 for holes, against 0.92. Without silica, both were about twice as far off as predicting no change. Against internal photoemission, the conduction edges of insulators other than silica lay 0.5 eV too low on silicon, on average, and 0.5 eV too high on germanium. Barriers for holes were 0.7 eV too high on average, and Al₂O₃'s and HfO₂'s on silicon 0.9 to 2.3 eV too high. Nine of the alloy channels weren't compared, SiGe among them. The channel's gap, which the barrier for electrons subtracts, is unchecked, as are the density, the permittivity and the bonds.", "properties": {}}, "caveats": ["The potential feels no long-range field, and it sets where the ions near the interface end up, and so the interface's dipole. Melting eight pairs again in r²SCAN moved their mean barriers by up to 0.7 eV, and the standard errors leave that out.", "A stack has a gap if r²SCAN gives it over 0.3 eV at its one k-point. The others are averaged in, and the mean is unsound if they are the majority.", "By our own rule, a cell is partly crystallised if its cations' strongest Bragg peak is over half a perfect crystal's. Glassy ones have 0.15 to 0.4 of it, and some lie between.", "The hybrid's gaps of these glasses can miss those of real films by about 2 eV either way. Silica's is 9.9 eV against a measured 8.9 (Afanas'ev and Stesmans, 2000)."], "this_stack": {"electron_barrier_ev": 2.392, "hole_barrier_ev": 2.298, "r2scan_gap_at_one_k_point_ev": 0.607}, "mean_of_all_stacks": {"electron_barrier_ev": 1.91, "hole_barrier_ev": 2.78, "percent_with_a_gap": 100.0}, "partly_crystallised": false, "strongest_bragg_peak_of_the_cations": 0.204, "mean_atom_of_the_channel_faces": {"bonds_to_insulator_anions": 1.938, "bonds_to_insulator_cations": 0.0, "bonds_along_the_face": 0.0, "share_with_under_four_bonds": 0.125}, "largest_force_left_ev_angstrom": 0.333, "quench_ps": 13.8, "structure_from_learned_potential": {"lattice_angstrom": [[11.106, 0.0, 0.0], [0.0, 11.106, 0.0], [0.0, 0.0, 34.697]], "sites_fractional": [["Si", 0.0214, 0.0209, 0.4016], ["Ge", 0.2321, 0.2307, 0.3973], ["Si", 0.9802, 0.483, 0.4045], ["Ge", 0.2679, 0.7661, 0.3939], ["Si", 0.4859, 0.987, 0.3961], ["Ge", 0.7707, 0.2746, 0.4025], ["Si", 0.5208, 0.5251, 0.4046], ["Ge", 0.7374, 0.7358, 0.4048], ["Si", 0.1145, 0.3776, 0.3616], ["Ge", 0.381, 0.128, 0.3578], ["Si", 0.118, 0.8811, 0.3595], ["Ge", 0.3869, 0.6202, 0.359], ["Si", 0.6242, 0.3848, 0.3633], ["Ge", 0.8835, 0.13, 0.3618], ["Si", 0.6271, 0.8747, 0.3606], ["Ge", 0.8785, 0.6223, 0.363], ["Si", 0.003, 0.2516, 0.32], ["Ge", 0.2479, 0.0017, 0.3193], ["Si", 0.0006, 0.7487, 0.3215], ["Ge", 0.2464, 0.4996, 0.3214], ["Si", 0.5078, 0.2564, 0.3211], ["Ge", 0.7511, 0.0039, 0.3217], ["Si", 0.5069, 0.7505, 0.3197], ["Ge", 0.7482, 0.5032, 0.3209], ["Si", 0.1223, 0.125, 0.2801], ["Ge", 0.3778, 0.375, 0.2801], ["Si", 0.1223, 0.625, 0.2801], ["Ge", 0.3778, 0.875, 0.2801], ["Si", 0.6223, 0.125, 0.2801], ["Ge", 0.8778, 0.375, 0.2801], ["Si", 0.6223, 0.625, 0.2801], ["Ge", 0.8778, 0.875, 0.2801], ["Si", 0.0027, 0.0, 0.2401], ["Ge", 0.2472, 0.25, 0.2401], ["Si", 0.0027, 0.5, 0.2401], ["Ge", 0.2472, 0.75, 0.2401], ["Si", 0.5027, 0.0, 0.2401], ["Ge", 0.7472, 0.25, 0.2401], ["Si", 0.5027, 0.5, 0.2401], ["Ge", 0.7472, 0.75, 0.2401], ["Si", 0.1223, 0.375, 0.2001], ["Ge", 0.3778, 0.125, 0.2001], ["Si", 0.1223, 0.875, 0.2001], ["Ge", 0.3778, 0.625, 0.2001], ["Si", 0.6223, 0.375, 0.2001], ["Ge", 0.8778, 0.125, 0.2001], ["Si", 0.6223, 0.875, 0.2001], ["Ge", 0.8778, 0.625, 0.2001], ["Si", 0.0027, 0.25, 0.16], ["Ge", 0.2472, 0.0, 0.16], ["Si", 0.0027, 0.75, 0.16], ["Ge", 0.2472, 0.5, 0.16], ["Si", 0.5027, 0.25, 0.16], ["Ge", 0.7472, 0.0, 0.16], ["Si", 0.5027, 0.75, 0.16], ["Ge", 0.7472, 0.5, 0.16], ["Si", 0.1223, 0.125, 0.12], ["Ge", 0.3778, 0.375, 0.12], ["Si", 0.1223, 0.625, 0.12], ["Ge", 0.3778, 0.875, 0.12], ["Si", 0.6223, 0.125, 0.12], ["Ge", 0.8778, 0.375, 0.12], ["Si", 0.6223, 0.625, 0.12], ["Ge", 0.8778, 0.875, 0.12], ["Si", 0.0059, 0.9988, 0.078], ["Ge", 0.2445, 0.2491, 0.0788], ["Si", 0.0032, 0.5061, 0.0804], ["Ge", 0.2454, 0.7471, 0.0772], ["Si", 0.5046, 0.0006, 0.0798], ["Ge", 0.7498, 0.2411, 0.08], ["Si", 0.501, 0.5051, 0.0795], ["Ge", 0.7456, 0.7484, 0.0802], ["Si", 0.1455, 0.4048, 0.0424], ["Ge", 0.3797, 0.1253, 0.04], ["Si", 0.1169, 0.87, 0.0351], ["Ge", 0.3724, 0.6187, 0.0359], ["Si", 0.62, 0.3699, 0.0436], ["Ge", 0.8702, 0.1089, 0.0379], ["Si", 0.6211, 0.8708, 0.0407], ["Ge", 0.8832, 0.6348, 0.0401], ["Si", 0.9394, 0.2389, 0.9878], ["Ge", 0.2707, 0.9829, 0.9984], ["Si", 0.9733, 0.7664, 0.9921], ["Ge", 0.2609, 0.4838, 0.987], ["Si", 0.48, 0.2725, 0.0013], ["Ge", 0.7518, 0.9764, 0.9941], ["Si", 0.4845, 0.7708, 0.9976], ["Ge", 0.7806, 0.4681, 0.0083], ["Sr", 0.2039, 0.1319, 0.4905], ["Sr", 0.9445, 0.9897, 0.5697], ["Hf", 0.3163, 0.055, 0.8284], ["O", 0.461, 0.001, 0.7171], ["Sr", 0.4585, 0.7954, 0.4631], ["O", 0.1843, 0.5608, 0.5907], ["O", 0.1517, 0.7014, 0.5232], ["O", 0.4245, 0.144, 0.5213], ["O", 0.4255, 0.9501, 0.7916], ["O", 0.5591, 0.2152, 0.9668], ["O", 0.6693, 0.8697, 0.8801], ["O", 0.11, 0.0676, 0.6698], ["O", 0.8827, 0.7669, 0.5632], ["Hf", 0.8658, 0.1851, 0.893], ["Hf", 0.1407, 0.4025, 0.5578], ["Hf", 0.5629, 0.8844, 0.8353], ["Sr", 0.5587, 0.1185, 0.663], ["O", 0.7853, 0.7713, 0.452], ["O", 0.2488, 0.715, 0.4416], ["O", 0.2452, 0.0371, 0.9519], ["Sr", 0.0811, 0.269, 0.8276], ["O", 0.031, 0.276, 0.8971], ["Sr", 0.2594, 0.531, 0.6551], ["O", 0.6479, 0.2148, 0.7946], ["Sr", 0.6071, 0.6284, 0.9016], ["O", 0.0873, 0.3644, 0.6641], ["O", 0.7552, 0.9401, 0.6627], ["O", 0.9299, 0.019, 0.7607], ["Sr", 0.7169, 0.8733, 0.7271], ["O", 0.1171, 0.8436, 0.5899], ["O", 0.6003, 0.2848, 0.6126], ["O", 0.7899, 0.3153, 0.6893], ["O", 0.979, 0.6493, 0.6339], ["O", 0.7236, 0.2276, 0.4485], ["Hf", 0.208, 0.8604, 0.5387], ["Sr", 0.1223, 0.5941, 0.7979], ["Sr", 0.8972, 0.4161, 0.6326], ["O", 0.8822, 0.3841, 0.4208], ["O", 0.5407, 0.032, 0.4362], ["O", 0.3771, 0.5002, 0.713], ["O", 0.8351, 0.62, 0.8894], ["Sr", 0.2422, 0.0441, 0.7323], ["Sr", 0.5229, 0.3164, 0.8423], ["O", 0.575, 0.6968, 0.7468], ["O", 0.913, 0.7834, 0.7524], ["O", 0.8926, 0.1328, 0.8388], ["O", 0.5491, 0.726, 0.9599], ["O", 0.716, 0.3538, 0.5512], ["Sr", 0.9018, 0.8275, 0.8919], ["O", 0.582, 0.0577, 0.5816], ["O", 0.9281, 0.381, 0.0033], ["O", 0.664, 0.9747, 0.7945], ["O", 0.7797, 0.6301, 0.8021], ["Hf", 0.1273, 0.1361, 0.9203], ["Sr", 0.5019, 0.2481, 0.4642], ["O", 0.54, 0.411, 0.9065], ["O", 0.2973, 0.4333, 0.5312], ["O", 0.9917, 0.4676, 0.8317], ["O", 0.0835, 0.3038, 0.5127], ["O", 0.8685, 0.8622, 0.9806], ["O", 0.2537, 0.2502, 0.7109], ["O", 0.4427, 0.9841, 0.8656], ["O", 0.337, 0.9209, 0.5013], ["O", 0.6805, 0.1688, 0.8979], ["Sr", 0.8719, 0.3219, 0.5026], ["O", 0.9813, 0.043, 0.9101], ["O", 0.4451, 0.4847, 0.6121], ["O", 0.458, 0.459, 0.7896], ["O", 0.854, 0.168, 0.61], ["Sr", 0.5495, 0.0056, 0.9269], ["Sr", 0.5903, 0.5407, 0.6895], ["Sr", 0.7497, 0.0083, 0.469], ["Sr", 0.7271, 0.7095, 0.5202], ["O", 0.2902, 0.2738, 0.4421], ["O", 0.8404, 0.2302, 0.9535], ["Hf", 0.8053, 0.1095, 0.7899], ["Sr", 0.0541, 0.7341, 0.6954], ["Sr", 0.0424, 0.3486, 0.7308], ["O", 0.1283, 0.1138, 0.4163], ["O", 0.3488, 0.1364, 0.6386], ["O", 0.2658, 0.7472, 0.6757], ["O", 0.9779, 0.4958, 0.5604], ["Hf", 0.5887, 0.5848, 0.7934], ["O", 0.6073, 0.6388, 0.4185], ["O", 0.7765, 0.6711, 0.6969], ["O", 0.5823, 0.5905, 0.5495], ["O", 0.1838, 0.2776, 0.5966], ["O", 0.1641, 0.0262, 0.7993], ["O", 0.3743, 0.3608, 0.9873], ["O", 0.3927, 0.8812, 0.9853], ["Hf", 0.3601, 0.3665, 0.7487], ["O", 0.0017, 0.5545, 0.738], ["O", 0.6467, 0.4859, 0.8398], ["Hf", 0.8389, 0.6177, 0.7467], ["Sr", 0.3785, 0.7739, 0.7358], ["O", 0.5964, 0.8853, 0.5104], ["Hf", 0.1937, 0.2171, 0.6551], ["O", 0.8678, 0.266, 0.767], ["Hf", 0.0345, 0.8851, 0.7853], ["O", 0.232, 0.1483, 0.8713], ["Sr", 0.0336, 0.7638, 0.4638], ["O", 0.0154, 0.6934, 0.9552], ["Hf", 0.8254, 0.51, 0.8467], ["Hf", 0.715, 0.1861, 0.5762], ["O", 0.3678, 0.8738, 0.5735], ["Sr", 0.8773, 0.103, 0.6787], ["O", 0.9546, 0.9601, 0.437], ["Hf", 0.6117, 0.4622, 0.5896], ["O", 0.52, 0.2643, 0.7297], ["O", 0.0743, 0.2138, 0.9731], ["O", 0.5218, 0.7117, 0.8304], ["O", 0.7429, 0.4738, 0.9589], ["O", 0.697, 0.4799, 0.7493], ["Sr", 0.4, 0.2591, 0.5821], ["O", 0.7106, 0.5397, 0.6274], ["O", 0.203, 0.3913, 0.7779], ["Sr", 0.3709, 0.6168, 0.5623], ["O", 0.0871, 0.9694, 0.5181], ["Sr", 0.7809, 0.749, 0.6311], ["Sr", 0.9655, 0.4833, 0.9306], ["Sr", 0.2421, 0.4839, 0.4652], ["Hf", 0.0328, 0.6657, 0.5805], ["Hf", 0.4781, 0.9805, 0.5403], ["O", 0.38, 0.8861, 0.405], ["O", 0.8011, 0.1156, 0.5288], ["O", 0.8076, 0.3651, 0.8876], ["Hf", 0.6652, 0.3242, 0.93], ["O", 0.0402, 0.5497, 0.4402], ["O", 0.46, 0.4683, 0.442], ["O", 0.388, 0.1831, 0.7941], ["O", 0.6992, 0.1049, 0.731], ["Sr", 0.2705, 0.9174, 0.6349], ["Hf", 0.7078, 0.3013, 0.739], ["O", 0.1655, 0.8096, 0.7548], ["O", 0.0231, 0.7951, 0.8324], ["Hf", 0.5311, 0.0911, 0.7628]]}, "structure_after_r2scan": {"lattice_angstrom": [[11.106, 0.0, 0.0], [0.0, 11.106, 0.0], [0.0, 0.0, 34.697]], "sites_fractional": [["Si", 0.0205, 0.019, 0.4015], ["Ge", 0.2332, 0.2281, 0.3962], ["Si", 0.977, 0.4791, 0.4024], ["Ge", 0.2677, 0.7658, 0.3936], ["Si", 0.4835, 0.984, 0.3973], ["Ge", 0.7672, 0.2715, 0.4015], ["Si", 0.5172, 0.5229, 0.4034], ["Ge", 0.733, 0.7328, 0.4037], ["Si", 0.115, 0.3742, 0.3612], ["Ge", 0.3799, 0.1235, 0.3576], ["Si", 0.1172, 0.8785, 0.3597], ["Ge", 0.3848, 0.6212, 0.3582], ["Si", 0.6214, 0.3809, 0.3629], ["Ge", 0.8811, 0.1276, 0.3618], ["Si", 0.6246, 0.8739, 0.361], ["Ge", 0.8759, 0.6217, 0.3621], ["Si", 0.0014, 0.2494, 0.3197], ["Ge", 0.2462, 0.9993, 0.319], ["Si", 0.9995, 0.748, 0.3209], ["Ge", 0.2452, 0.498, 0.3209], ["Si", 0.5051, 0.2536, 0.3207], ["Ge", 0.7493, 0.0014, 0.3214], ["Si", 0.5062, 0.7504, 0.3193], ["Ge", 0.746, 0.5004, 0.3205], ["Si", 0.1223, 0.125, 0.2801], ["Ge", 0.3778, 0.375, 0.2801], ["Si", 0.1223, 0.625, 0.2801], ["Ge", 0.3778, 0.875, 0.2801], ["Si", 0.6223, 0.125, 0.2801], ["Ge", 0.8778, 0.375, 0.2801], ["Si", 0.6223, 0.625, 0.2801], ["Ge", 0.8778, 0.875, 0.2801], ["Si", 0.0027, 0.0, 0.2401], ["Ge", 0.2472, 0.25, 0.2401], ["Si", 0.0027, 0.5, 0.2401], ["Ge", 0.2472, 0.75, 0.2401], ["Si", 0.5027, 0.0, 0.2401], ["Ge", 0.7472, 0.25, 0.2401], ["Si", 0.5027, 0.5, 0.2401], ["Ge", 0.7472, 0.75, 0.2401], ["Si", 0.1223, 0.375, 0.2001], ["Ge", 0.3778, 0.125, 0.2001], ["Si", 0.1223, 0.875, 0.2001], ["Ge", 0.3778, 0.625, 0.2001], ["Si", 0.6223, 0.375, 0.2001], ["Ge", 0.8778, 0.125, 0.2001], ["Si", 0.6223, 0.875, 0.2001], ["Ge", 0.8778, 0.625, 0.2001], ["Si", 0.0027, 0.25, 0.16], ["Ge", 0.2472, 0.0, 0.16], ["Si", 0.0027, 0.75, 0.16], ["Ge", 0.2472, 0.5, 0.16], ["Si", 0.5027, 0.25, 0.16], ["Ge", 0.7472, 0.0, 0.16], ["Si", 0.5027, 0.75, 0.16], ["Ge", 0.7472, 0.5, 0.16], ["Si", 0.1223, 0.125, 0.12], ["Ge", 0.3778, 0.375, 0.12], ["Si", 0.1223, 0.625, 0.12], ["Ge", 0.3778, 0.875, 0.12], ["Si", 0.6223, 0.125, 0.12], ["Ge", 0.8778, 0.375, 0.12], ["Si", 0.6223, 0.625, 0.12], ["Ge", 0.8778, 0.875, 0.12], ["Si", 0.0092, 0.9951, 0.0788], ["Ge", 0.2448, 0.2481, 0.0793], ["Si", 0.0028, 0.5047, 0.0795], ["Ge", 0.2449, 0.7471, 0.0772], ["Si", 0.4991, 0.0037, 0.0806], ["Ge", 0.7463, 0.246, 0.0812], ["Si", 0.5009, 0.5045, 0.0791], ["Ge", 0.7493, 0.7476, 0.0796], ["Si", 0.1567, 0.41, 0.0438], ["Ge", 0.3746, 0.1229, 0.0393], ["Si", 0.1155, 0.8667, 0.0341], ["Ge", 0.3699, 0.6163, 0.0356], ["Si", 0.6162, 0.3668, 0.0427], ["Ge", 0.8819, 0.1266, 0.0415], ["Si", 0.6021, 0.8627, 0.042], ["Ge", 0.8787, 0.6272, 0.0378], ["Si", 0.9328, 0.2366, 0.9849], ["Ge", 0.2649, 0.981, 0.9981], ["Si", 0.9679, 0.765, 0.9924], ["Ge", 0.263, 0.4744, 0.9865], ["Si", 0.4801, 0.2647, 0.0014], ["Ge", 0.7712, 0.9594, 0.0171], ["Si", 0.4764, 0.7661, 0.9952], ["Ge", 0.7718, 0.4631, 0.0062], ["Sr", 0.196, 0.1316, 0.4887], ["Sr", 0.9279, 0.99, 0.5754], ["Hf", 0.3041, 0.041, 0.8276], ["O", 0.4339, 0.0033, 0.7151], ["Sr", 0.4445, 0.7731, 0.4654], ["O", 0.1666, 0.5601, 0.5888], ["O", 0.1245, 0.7127, 0.5228], ["O", 0.4155, 0.1392, 0.5199], ["O", 0.4142, 0.9387, 0.7908], ["O", 0.558, 0.2032, 0.9673], ["O", 0.6628, 0.8665, 0.878], ["O", 0.0959, 0.0676, 0.6683], ["O", 0.8668, 0.769, 0.5626], ["Hf", 0.8564, 0.1778, 0.8902], ["Hf", 0.1238, 0.4064, 0.5553], ["Hf", 0.5542, 0.876, 0.833], ["Sr", 0.5281, 0.1577, 0.6639], ["O", 0.7843, 0.7684, 0.4505], ["O", 0.2411, 0.7067, 0.4399], ["O", 0.2353, 0.0306, 0.9513], ["Sr", 0.0807, 0.2642, 0.8273], ["O", 0.0216, 0.2697, 0.8967], ["Sr", 0.2258, 0.5424, 0.6553], ["O", 0.6304, 0.2109, 0.7914], ["Sr", 0.5939, 0.6182, 0.8989], ["O", 0.0512, 0.3526, 0.6641], ["O", 0.8219, 0.9145, 0.6638], ["O", 0.9152, 0.0167, 0.7582], ["Sr", 0.7116, 0.8726, 0.7236], ["O", 0.1055, 0.8363, 0.5922], ["O", 0.5714, 0.2859, 0.6057], ["O", 0.7209, 0.3183, 0.6823], ["O", 0.9623, 0.6421, 0.6319], ["O", 0.7235, 0.2249, 0.4478], ["Hf", 0.1928, 0.8667, 0.5406], ["Sr", 0.0981, 0.5942, 0.7938], ["Sr", 0.8751, 0.4145, 0.6289], ["O", 0.8767, 0.3829, 0.4185], ["O", 0.5404, 0.0395, 0.4356], ["O", 0.3591, 0.5038, 0.7104], ["O", 0.8223, 0.6114, 0.8866], ["Sr", 0.2198, 0.0465, 0.7314], ["Sr", 0.5043, 0.3105, 0.8398], ["O", 0.5615, 0.7025, 0.7487], ["O", 0.8937, 0.7787, 0.7515], ["O", 0.879, 0.1405, 0.8346], ["O", 0.5475, 0.7327, 0.9573], ["O", 0.6924, 0.3502, 0.5453], ["Sr", 0.8923, 0.8187, 0.888], ["O", 0.5744, 0.0459, 0.5797], ["O", 0.9176, 0.3785, 0.9987], ["O", 0.6529, 0.9713, 0.7923], ["O", 0.7693, 0.6182, 0.7997], ["Hf", 0.1174, 0.1278, 0.9187], ["Sr", 0.5037, 0.2515, 0.4654], ["O", 0.528, 0.398, 0.9053], ["O", 0.2869, 0.4349, 0.5316], ["O", 0.977, 0.4555, 0.8286], ["O", 0.0791, 0.3147, 0.5071], ["O", 0.8588, 0.8687, 0.9859], ["O", 0.2347, 0.2549, 0.7088], ["O", 0.4332, 0.9707, 0.8649], ["O", 0.3229, 0.9102, 0.501], ["O", 0.6731, 0.1567, 0.897], ["Sr", 0.8625, 0.3186, 0.5008], ["O", 0.9718, 0.0353, 0.9068], ["O", 0.4335, 0.4953, 0.612], ["O", 0.4434, 0.457, 0.7876], ["O", 0.8272, 0.1737, 0.6095], ["Sr", 0.5424, 0.9898, 0.9242], ["Sr", 0.5758, 0.5283, 0.682], ["Sr", 0.7448, 0.0033, 0.4686], ["Sr", 0.7183, 0.7029, 0.518], ["O", 0.293, 0.2689, 0.4411], ["O", 0.8297, 0.2123, 0.9531], ["Hf", 0.7892, 0.1093, 0.7861], ["Sr", 0.0185, 0.7704, 0.688], ["Sr", 0.0295, 0.349, 0.7313], ["O", 0.1278, 0.113, 0.415], ["O", 0.3292, 0.1467, 0.6359], ["O", 0.2424, 0.7529, 0.6743], ["O", 0.9597, 0.4965, 0.5571], ["Hf", 0.5762, 0.5807, 0.7915], ["O", 0.606, 0.6343, 0.4179], ["O", 0.7513, 0.6649, 0.6935], ["O", 0.5589, 0.59, 0.5437], ["O", 0.1578, 0.2826, 0.595], ["O", 0.1483, 0.0206, 0.7994], ["O", 0.3799, 0.3579, 0.986], ["O", 0.3877, 0.8794, 0.9848], ["Hf", 0.3433, 0.3709, 0.7461], ["O", 0.9824, 0.5529, 0.7339], ["O", 0.6341, 0.4751, 0.8378], ["Hf", 0.8208, 0.6142, 0.7428], ["Sr", 0.3597, 0.7688, 0.7331], ["O", 0.5848, 0.8781, 0.5086], ["Hf", 0.172, 0.22, 0.6534], ["O", 0.846, 0.2586, 0.7572], ["Hf", 0.0178, 0.8827, 0.7834], ["O", 0.2241, 0.1385, 0.8709], ["Sr", 0.027, 0.7537, 0.4604], ["O", 0.9951, 0.7033, 0.9522], ["Hf", 0.8117, 0.5009, 0.8438], ["Hf", 0.6944, 0.1842, 0.5729], ["O", 0.3552, 0.8762, 0.5738], ["Sr", 0.8652, 0.1127, 0.6781], ["O", 0.9597, 0.9608, 0.4387], ["Hf", 0.5909, 0.4625, 0.5837], ["O", 0.4926, 0.2605, 0.7293], ["O", 0.0674, 0.2073, 0.9718], ["O", 0.516, 0.7025, 0.8322], ["O", 0.7301, 0.4667, 0.9571], ["O", 0.6767, 0.4786, 0.7468], ["Sr", 0.374, 0.2617, 0.5778], ["O", 0.6953, 0.5376, 0.6202], ["O", 0.1899, 0.3922, 0.777], ["Sr", 0.3534, 0.6227, 0.5628], ["O", 0.085, 0.9957, 0.5278], ["Sr", 0.7662, 0.7437, 0.6276], ["Sr", 0.9481, 0.482, 0.9276], ["Sr", 0.2328, 0.471, 0.4644], ["Hf", 0.0166, 0.6672, 0.5786], ["Hf", 0.4669, 0.9749, 0.5385], ["O", 0.3804, 0.8819, 0.408], ["O", 0.7899, 0.1136, 0.528], ["O", 0.797, 0.3576, 0.8874], ["Hf", 0.6556, 0.314, 0.9282], ["O", 0.0357, 0.5439, 0.4388], ["O", 0.4539, 0.4696, 0.441], ["O", 0.3717, 0.1708, 0.7945], ["O", 0.6752, 0.0985, 0.727], ["Sr", 0.2623, 0.9238, 0.6351], ["Hf", 0.6787, 0.3014, 0.7364], ["O", 0.1459, 0.8134, 0.752], ["O", 0.0107, 0.7876, 0.8299], ["Hf", 0.5124, 0.0813, 0.7611]]}, "definitions": "The barrier for holes is the channel's valence edge less the insulator's, and that for electrons is the insulator's conduction edge less the channel's. By our own rule, the glass's valence edge passes over one filled level for every 20 anions, which in oxides usually puts it 0.2 to 0.7 eV under the highest, and with nitrogen can put it further. Its conduction edge passes over up to as many empty levels that are spread over fewer than ten atoms.", "run_times": ["r²SCAN and HSE06 on the channel's crystal in our DFT code (8 atoms): 40 s on 16 vCPUs (AMD EPYC).", "melt, quench and vibrations of the glass with PET-MAD, 6 runs (101 atoms): 1,459 to 1,551 s each on 4 vCPUs (AMD EPYC).", "r²SCAN relaxation of the glass in our DFT code, 6 runs (101 atoms): 190 to 636 s each on 16 vCPUs (AMD EPYC, Intel Xeon).", "levels of the glass in our DFT code, once with HSE06 and twice with dielectric-dependent PBE0, 6 runs (101 atoms): 449 to 887 s each on 16 vCPUs (AMD EPYC, Intel Xeon).", "melt and quench of the insulator on the channel with PET-MAD, 10 runs (224 atoms): 531 to 1,020 s each on 16 vCPUs (AMD EPYC, Intel Xeon).", "r²SCAN relaxation of the stack in our DFT code, 10 runs (224 atoms): 263 to 1,300 s each on 16 vCPUs (AMD EPYC, Intel Xeon)."]}